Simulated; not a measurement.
{"formula": "Gd2Pd2O7", "space_group": "Fd-3m", "property": "refractive index and optical absorption", "method": {"name": "r²SCAN by independent particles, moved to HSE06's gap, without excitons, local fields, phonons or spin–orbit coupling", "program": "dft", "known_error": "We have no test on magnets, and in our tests on 54 other crystals with direct gaps over 1.2 eV, it missed the refractive index measured below the gap by 3% on average."}, "notes": ["In a magnet one shift for all transitions is crude, and those within an ion's own shell, which colour many such crystals, are missing. Its magnetic order, with its orbitals, has less symmetry than the given structure, and so adds to any difference between polarisations. Domains, or warmth, would average that part out. r²SCAN misplaces the f levels of Gd, so the transitions from or to them are unreliable.", "The onsets share the error of HSE06's gap. We have no test on such crystals, and in our tests on nine compounds of Pd, Pt or Ir without moments, none an oxide, fluoride or chloride, HSE06 missed the measured gap by 0.3 eV on average, either way.", "Coordinates of k are in the reciprocal axes of the conventional cell.", "The remaining notes are on the crystal's structure and ground state.", "The gap in r²SCAN is typically 20 to 30% too narrow, by our tests.", "r²SCAN can choose the wrong magnetic order, or give one to a crystal that really has none."], "caution": "Some of these results are doubtful; see the notes after them.", "values": {"refractive_index_at_long_wavelengths": 2.63, "electronic_permittivity": 6.9, "refractive_index_at_589_nm": 2.84, "abbe_number": null, "onset_of_direct_absorption_at_1_per_μm_eV": 3.0, "onset_above_band_gap_eV": 0.57, "onset_of_direct_absorption_at_10_per_μm_eV": 3.29, "direct_absorption_at_589_nm_per_μm": 0, "efficiency_of_an_ideal_solar_cell_0.5_μm_thick_by_direct_absorption_percent": 3.9}, "structure": {"origin_choice": 2, "cell": {"a": 10.233}, "sites": [["Gd", "16c", 0, 0, 0], ["Pd", "16d", 0.5, 0.5, 0.5], ["O", "8a", 0.125, 0.125, 0.125], ["O", "48f", 0.4139, 0.125, 0.125]], "relaxed_in": "r²SCAN", "starting_structure": "a guess, made by putting other elements into another crystal's structure, and relaxing or resizing it with learned potentials"}, "ground_state": {"method": "r²SCAN", "program": "dft", "energy_above_hull_meV_per_atom": 0, "magnetic_order": "antiferromagnetic"}, "notes_on_the_results": {"notes": ["Every transition is moved up by 1.27 eV, which makes the least direct gap 2.84 eV, as in HSE06. The band gap in HSE06 is 2.43 eV, and without phonons nothing is absorbed between the two.", "The transition across r²SCAN's least direct gap, at a point near k = (0.44, 0, 0), is forbidden or nearly so: its Kane energy 2|p|²/m is under 0.01 eV. The first transition at that point whose mean Kane energy is 1 eV or more lies 1.07 eV higher.", "Up to 10 eV, the mean ε₂, smoothed by 0.1 eV, has a peak of 13 at 4.0 eV.", "The mean index rises by 0.2053 from 656 to 486 nm, for an Abbe number of 9.0, which doesn't count, since with phonons the crystal would absorb some of that light across its indirect gap.", "Sunlight (AM1.5G) offers 7.1 mA/cm² above the band gap of 2.43 eV, of which a film 500 nm thick on a mirror, with no reflection at its front, absorbs 2.0 by direct transitions. With only the radiative loss of a perfect absorber with that gap, a film's efficiency would be 3.9%. With so indirect a gap a real film also absorbs with a phonon's help, as silicon does, and could be far more efficient."]}, "run_times": {"this_property": ["HSE06 single point with band energies (22 atoms, 3×3×3 k-mesh, bands at 6 k-points, spin-polarised): 63 s on 16 vCPUs (Intel Xeon).", "r²SCAN single point with independent-particle optics (22 atoms, 5×5×5 k-mesh, 243 bands, k·p interpolation between the k-points, spin-polarised): 2.1 min on 16 vCPUs (Intel Xeon).", "r²SCAN single point with independent-particle optics (22 atoms, 5×5×5 k-mesh, 1 k-point for the optics, 99 empty bands, spin-polarised): 52 s on 16 vCPUs (Intel Xeon).", "Together these used 64 vCPU-minutes."]}}